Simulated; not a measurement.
{"film": "amorphous In–Ga–Zn oxide (In:Ga:Zn = 1:3:2)", "defect": "one added H", "method": "Plane-wave PAW DFT in VASP 6.6.1, with the potentials In_d, Ga_d_GW, Zn, O and H, at 450 eV, in a periodic amorphous cell of about 72 metal atoms, made self-consistent at the one k-point (¼, ¼, ¼). Each run begins with a rough one in PBEsol, which in a charged cell gives a BRMIX warning, as it starts from neutral atoms. Every run is a single point at a structure that r²SCAN relaxed in our DFT code, in a cell that a learned potential had quenched. A defect's structure is a minimum from a search about one site. It needn't be the lowest there, nor its charge the stable one. The cell has one defect for about 100 O, and a uniform background cancels any charge. Its O are matched to the perfect film's by the least movement, which also names any vacant site, and a distance from the defect is from the nearest of that site and its H. r²SCAN and LAK are meta-GGAs, and HSE06 is a screened hybrid. A quadrupole coupling, as NMR sees it, is C_Q = eQV_zz/h, where V_zz is the largest principal value in size of the electric field gradient at the nucleus, with the atoms at rest and no spin. η is that tensor's asymmetry, from 0 to 1, and near 1 the sign of C_Q means little. Q is 2.85783 for ²H, −25.58 for ¹⁷O, 772 for ¹¹⁵In, 107 for ⁷¹Ga and 122 for ⁶⁷Zn, in mb (Pyykkö, Mol. Phys. 116, 1328, 2018), the last good to 8%. The cores are frozen, so their polarisation is left out. The atoms described are any H, any hydroxyl's O, the nearest metal to any H on metal and, where electrons are trapped, the nearby metal or pair of metals whose spheres gain most s electrons in r²SCAN. Beside an H, those must also match the metals that hold the electrons in our DFT code. If that leaves no O or no metal, the most changed one is added, which is that within 4 Å whose 1s level the defect moves most, up or down. In, Ga and Zn count as bonded to O within 2.65, 2.35 and 2.5 Å, and to H within 2.45, 2.2 and 2.25, and H to O within 1.3.", "film's_making": "The film is modelled by 8 cubic, periodic and stoichiometric cells of 168 atoms, with no surface and no hydrogen of their own. A learned potential cooled each from a melt, at 10 K/ps from 1,900 to 700 K, at no pressure. r²SCAN relaxed the cells to zero pressure, though a cube keeps a shear stress of about 1 GPa, and aged them: it put a vacancy (neutral, and +2) or a proton at each O, or a hydride beside each metal atom, relaxed, undid that and relaxed again, and kept any form that was over 0.04 eV lower with no O–O or metal–metal bond. A wider search can still find lower ones. A sputtered or ALD film isn't made so, and its structure may differ.", "known_errors": "Against PySCF's r²SCAN with all electrons in 11 small molecules, the gradients at In, Ga and Zn were on average 10 to 12% too small with the usual potentials, and 2 to 4% with semicore ones, which free the next s and p shells. With either they were about 4% too small at O, and 3% too large at H. In four cells of amorphous InGaZnO₄, semicore potentials raised In's by 10%, Ga's by 9% and Zn's by 4%. No value here is corrected for that. In five defects' cells with the usual potentials, a cutoff of 600 eV or four k-points moved an element's in r²SCAN by under 1% on average. No larger cell was tried, and no second code has repeated a film.", "lab_check": "Against seven measured couplings of Zn, Ga and O in crystalline oxides and hydroxides, r²SCAN's median miss was 20%, which misses our bar of 15%, LAK's 20% and HSE06's 18%. r²SCAN's were 20 to 26% too small at three Ga, 43% at the one Zn, and up to 17% too large at three O. With semicore potentials, which we tried afterwards, its median miss was 18%. We found none at In or H, or in a film.", "series": "Quadrupole couplings: added H atoms in amorphous In–Ga–Zn oxide (In:Ga:Zn = 1:3:2)", "cell": {"name": "cell 3, site 119", "atoms_with_no_defect": "In12 Ga36 Zn24 O96", "side_Å": 12.78, "film's_density_g/cm³": 5.48}, "charge": "+1", "hydrogen_is": "a hydroxyl", "atoms_within_4_Å_of_the_defect_or_described_below,_by_their_numbers_in_this_cell,_xyz_in_Å": "H 168: 0.00 0.00 0.00; O 113: 0.81 -0.04 -0.57; O 147: -1.54 0.56 0.71; O 93: 0.55 -1.73 1.47; Ga 46: 1.34 1.91 -0.29; Zn 71: -1.46 -1.02 1.87; In 10: 0.08 -1.77 -1.88; O 143: 1.09 1.79 1.58; O 137: -1.85 -0.79 -1.85; Ga 14: -2.55 0.63 -0.79; Zn 66: -0.88 1.90 1.95; In 1: 2.39 -1.56 0.25; O 119: -0.09 2.77 -1.09; In 0: 1.42 -0.04 2.79; O 83: -2.08 -2.53 0.90; O 86: -0.67 0.06 3.37; O 151: 2.56 1.54 -1.79; O 141: 1.88 -2.79 -1.36; O 139: 3.22 -0.50 1.82; Zn 69: -0.53 2.35 -2.86; O 76: 0.91 -0.93 -3.59; O 107: -2.84 2.38 -1.25; O 152: -1.03 -3.54 -1.48", "nuclei": [{"nucleus": "²H of atom 168", "is": "a hydroxyl's H", "neighbours_(and_how_many_O_each_metal_has)": "nearest O at 0.991 and 1.78 Å; its O has Ga at 2.05 Å (5 O), In at 2.28 Å (5 O), In at 2.34 Å (6 O)", "C_Q_MHz": {"r²SCAN": 0.216, "LAK": 0.215, "HSE06": 0.218}, "η": {"r²SCAN": 0.1, "LAK": 0.1, "HSE06": 0.1}}, {"nucleus": "¹⁷O of atom 113", "is": "a hydroxyl's O", "neighbours_(and_how_many_O_each_metal_has)": "Ga at 2.05 Å (5 O), In at 2.28 Å (5 O), In at 2.34 Å (6 O); H at 0.991 Å", "from_the_defect_Å": 0.99, "in_the_perfect_film": "Ga at 1.84 Å (4 O), In at 2.09 Å (5 O), In at 2.16 Å (6 O)", "moved_from_there_Å": 0.22, "in_the_perfect_film_in_r²SCAN": {"C_Q_MHz": 5.39, "η": 0.77}, "C_Q_MHz": {"r²SCAN": 4.99, "LAK": 5.01, "HSE06": 5.05}, "η": {"r²SCAN": 0.71, "LAK": 0.84, "HSE06": 0.68}}, {"nucleus": "¹¹⁵In of atom 10", "is": "the most changed metal within 4 Å", "neighbours": "O at 2.08, 2.12, 2.13, 2.16 and 2.28 Å; nearest metal Ga at 3.09 Å", "from_the_defect_Å": 2.58, "in_the_perfect_film": "O at 2.09, 2.10, 2.13, 2.19 and 2.19 Å; nearest metal In at 3.08 Å", "moved_from_there_Å": 0.11, "in_the_perfect_film_in_r²SCAN": {"C_Q_MHz": 136, "η": 0.85}, "C_Q_MHz": {"r²SCAN": 291, "LAK": 290, "HSE06": 303}, "η": {"r²SCAN": 0.12, "LAK": 0.11, "HSE06": 0.12}}], "other_atoms_within_4_Å": {"columns": "the atom (and its neighbours), its distance from the defect in Å, C_Q in MHz in the perfect film in r²SCAN, the same here in r²SCAN, LAK and HSE06, and η here in r²SCAN", "rows": ["O 147 (GaZn2) 1.78 -3.58 -3.47 -3.25 -3.64 0.89", "O 93 (In2GaZn) 2.34 3.72 -3.29 -3.21 -3.37 0.96", "Ga 46 (5 O, was 4 O) 2.35 18.6 -12.4 -12.6 -12.9 0.82", "Zn 71 (4 O) 2.58 32.6 -24.7 -25.2 -25.9 0.77", "O 143 (InGaZn2) 2.62 -2.36 -2.63 -2.55 -2.76 0.79", "O 137 (In2Ga2) 2.73 3.89 4.13 3.90 4.27 0.47", "Ga 14 (4 O) 2.75 17.7 18.6 18.8 19.5 0.17", "Zn 66 (5 O) 2.86 18.9 21.6 22.1 21.8 0.41", "In 1 (6 O) 2.86 -171 317 316 333 0.52", "O 119 (InGaZn) 2.98 4.95 5.03 4.74 5.20 0.56", "In 0 (6 O) 3.13 -143 -134 -134 -141 0.61", "O 83 (InGaZn) 3.39 5.97 6.24 5.86 6.45 0.10", "O 86 (InGaZn3) 3.44 1.69 1.82 1.76 1.87 0.25", "O 151 (Ga2Zn2) 3.48 -2.43 -1.96 1.90 -2.01 0.98", "O 141 (In2Zn2) 3.63 1.76 -2.31 -2.25 -2.37 0.47", "O 139 (In2Ga) 3.73 4.29 4.41 3.99 4.69 0.86", "Zn 69 (3 O) 3.74 51.8 51.8 52.9 52.4 0.27", "O 76 (InGa2Zn) 3.82 -1.80 -2.04 -1.90 -2.18 0.68", "O 107 (InGa2) 3.91 5.20 5.07 4.85 5.23 0.75", "O 152 (InGa2) 3.97 4.91 4.61 4.32 4.83 0.26"]}, "run_times": ["r²SCAN ground state, with core levels and field gradients, in VASP, 2 runs (168 to 169 atoms): 757 to 935 s each on 16 vCPUs (AMD EPYC).", "LAK ground state, with core levels and field gradients, in VASP (169 atoms): 1,091 s on 16 vCPUs (AMD EPYC).", "HSE06 ground state, with core levels and field gradients, in VASP (169 atoms): 10,030 s on 16 vCPUs (Intel Xeon)."]}